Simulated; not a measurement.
{"material": "BiYO₃/BaZr₀.₇₅Hf₀.₂₅O₃ on BaZr₀.₇₅Hf₀.₂₅O₃(001)", "family": "junctions of perovskite oxides", "design": {"substrate": "BaZr0.75Hf0.25O3", "face": "001", "first": "BiYO3", "second": "BaZr0.75Hf0.25O3"}, "junction": "BiYO₃/BaZr₀.₇₅Hf₀.₂₅O₃ on BaZr₀.₇₅Hf₀.₂₅O₃(001)", "structure": "perovskite", "substrate": "BaZr₀.₇₅Hf₀.₂₅O₃", "face": "(001)", "method": {"program": "dft", "version": "0.2.0 for most permittivities and relaxations of superlattices", "settings": "PAW at 520 eV. Each layer is relaxed in r²SCAN as a strained bulk crystal. Its band edges are those of a dielectric-dependent hybrid, which is PBE0 with its share of exact exchange set once to the inverse of the layer's electronic permittivity in r²SCAN. r²SCAN adds the shifts from a finer k-mesh and from spin–orbit coupling. The potentials at the atoms of an r²SCAN superlattice line up the two layers, whose middles are held while the interfaces relax, and the barriers are the mean of its two interfaces'."}, "check_against_measurements": {"summary": "The barrier for holes was compared with five measured junctions (Schafranek et al., 2011; Treske et al., 2015; Baniecki et al., 2017; Kim et al., 2019; Hoffmann et al., 2026), which are too few for a verdict. Two of the five are photoemission values that their authors think 0.3 and 0.4 eV too small, and two more junctions were left out since laboratories disagree. Its mean error was 0.58 eV in a value, more than the measured values' mean size of 0.34 eV, and 0.43 eV in a change between two junctions, which beats predicting no change (0.73 eV) only through one of the five. Two barriers calculated as 1.1 eV were measured as 0.16 and 0.30 eV, and one calculated as −0.54 eV as 0.15 eV. HSE06, which hadn't been chosen beforehand, did better on the same five, with 0.37 eV in a value and 0.16 eV in a change. The barrier for electrons did worse than predicting no change, with a mean error of 1.2 eV on six junctions, whose values were derived from valence offsets and gaps, or from tunnelling fits that their authors call underestimates (Kim et al., 2017 and 2019; Cho et al., 2021). Alloys and the gaps are unchecked.", "properties": {"barrier for holes": {"bar": "missed, with too few cases, an error in a change of 0.43 eV, against a bar of 0.35 and 0.73 for predicting no change, and an error in a value of 0.58 eV, against a bar of 0.17", "least_change_taken_as_resolved": "0.75 eV"}}, "failed": {"barrier for electrons": "an error in a change of 0.83 eV, against a bar of 0.13 and 0.27 for predicting no change"}}, "warnings": "An alloy is one small ordered cell, the interfaces are undoped, and the atoms don't vibrate. Whether a layer could be grown, or would relax its strain, separate or take another structure, is untested. Each bulk layer keeps a centre of inversion, so a ferroelectric is calculated unpolarised. The superlattice's free planes can polarise. In five junctions with a titanate, barring their moves in the plane changed the r²SCAN line-up by up to 0.05 eV. Relaxed in the DFT code's r²SCAN, eleven alloys' lattice constants lay from 0.1% below to 0.8% above the interpolated ones, so an alloy's strains can be out by that much. Two B cations in equal amounts are in rock-salt order, whose gap may be far from a random alloy's. The layers share an AO plane at one interface and a BO₂ plane at the other, and the barriers are the mean of the two. Those planes leave no charge even where the cations' valences differ, so any electron gas is left out.", "definitions": "The barrier for electrons is the second layer's conduction edge less the first's, and that for holes is the first's valence edge less the second's. Of the four methods, the last is the result, and the only one that the check against measurements speaks of. The substrate only sets the lattice in the plane. Strain is positive under tension, against a lattice that in an alloy is interpolated linearly between calculated ones.", "barriers_from_the_first_layer_into_the_second_eV": {"r²SCAN": {"electrons": -0.182, "holes": 0.802}, "HSE06": {"electrons": -0.093, "holes": 1.092}, "dielectric-dependent hybrid": {"electrons": -0.001, "holes": 1.217}, "that hybrid with spin–orbit coupling": {"electrons": 0.448, "holes": 1.185}}, "calculated_alignment": "straddling (type I)", "layers": [{"material": "BiYO₃", "is_an_ordered_model_of_an_alloy": false, "strains_along_the_cell_vectors_in_the_plane_percent": [-0.57, -0.57], "principal_strains_in_the_plane_percent": [-0.57, -0.57], "strain_along_the_growth_percent": 0.01, "mean_bonds_A": {"Y–O": 2.279}, "mean_B_O_B_angles_degrees": {"in the plane": 135.5, "across the plane": 132.9}, "electronic_permittivity_r2scan": 5.23, "share_of_exact_exchange": 0.191, "orbitals_of_the_edges_r2scan": {"valence": {"O 2p": 0.781, "Bi 6s": 0.193, "Bi 6p": 0.021}, "conduction": {"O 2s": 0.142, "O 2p": 0.145, "Y 4s": 0.007, "Y 5s": 0.037, "Y 4d": 0.148, "Bi 6p": 0.52}}, "gap_eV": {"r²SCAN": 3.189, "HSE06": 3.775, "dielectric-dependent hybrid": 4.079, "that hybrid with spin–orbit coupling": 3.63}, "structure_before_relaxing_A": {"symbols": ["O", "O", "O", "O", "O", "O", "O", "O", "O", "O", "O", "O", "Y", "Y", "Y", "Y", "Bi", "Bi", "Bi", "Bi"], "cell": [[5.937, 0.0, 0.0], [0.0, 5.937, 0.0], [0.0, 0.0, 8.472981]], "positions": [[1.335825, 1.632675, -0.211831], [4.304325, 1.335825, 0.211831], [1.632675, 4.601175, -0.211831], [4.601175, 4.304325, 0.211831], [0.296841, 0.0, 2.118245], [2.671659, 2.9685, 2.118245], [1.335825, 1.632675, 4.448322], [4.304325, 1.335825, 4.024659], [1.632675, 4.601175, 4.448322], [4.601175, 4.304325, 4.024659], [-0.296841, 0.0, 6.354736], [3.265341, 2.9685, 6.354736], [0.0, 0.0, 0.0], [2.9685, 2.9685, 0.0], [0.0, 0.0, 4.236491], [2.9685, 2.9685, 4.236491], [2.9685, 0.0, 2.118245], [0.0, 2.9685, 2.118245], [2.9685, 0.0, 6.354736], [0.0, 2.9685, 6.354736]]}, "structure_after_relaxing_A": {"symbols": ["O", "O", "O", "O", "O", "O", "O", "O", "O", "O", "O", "O", "Y", "Y", "Y", "Y", "Bi", "Bi", "Bi", "Bi"], "cell": [[5.937, 0.0, 0.0], [0.0, 5.937, 0.0], [0.0, 0.0, 8.445031]], "positions": [[1.015844, 1.912182, 7.866587], [3.984344, 1.056318, 0.578444], [1.952656, 4.880682, 7.866587], [4.921156, 4.024818, 0.578444], [0.879339, 0.269452, 2.111258], [2.089161, 3.237952, 2.111258], [1.015844, 1.912182, 4.800959], [3.984344, 1.056318, 3.644072], [1.952656, 4.880682, 4.800959], [4.921156, 4.024818, 3.644072], [5.057661, -0.269452, 6.333773], [3.847839, 2.699048, 6.333773], [0.0, -0.0, 0.0], [2.9685, 2.9685, 0.0], [-0.0, -0.0, 4.222516], [2.9685, 2.9685, 4.222516], [3.024996, -0.192049, 2.111258], [-0.056496, 2.776451, 2.111258], [2.912004, 0.192049, 6.333773], [0.056496, 3.160549, 6.333773]]}}, {"material": "BaZr₀.₇₅Hf₀.₂₅O₃", "is_an_ordered_model_of_an_alloy": true, "strains_along_the_cell_vectors_in_the_plane_percent": [0.0, 0.0], "principal_strains_in_the_plane_percent": [-0.0, -0.0], "strain_along_the_growth_percent": 0.0, "mean_bonds_A": {"Zr–O": 2.102, "Hf–O": 2.09}, "mean_B_O_B_angles_degrees": {"in the plane": 179.9, "across the plane": 180.0}, "electronic_permittivity_r2scan": 4.45, "share_of_exact_exchange": 0.225, "orbitals_of_the_edges_r2scan": {"valence": {"O 2p": 1.0}, "conduction": {"Zr 4d": 0.892, "Hf 5d": 0.107}}, "gap_eV": {"r²SCAN": 3.808, "HSE06": 4.774, "dielectric-dependent hybrid": 5.296, "that hybrid with spin–orbit coupling": 5.263}, "structure_before_relaxing_A": {"symbols": ["O", "O", "O", "O", "O", "O", "O", "O", "O", "O", "O", "O", "Zr", "Zr", "Zr", "Hf", "Ba", "Ba", "Ba", "Ba"], "cell": [[5.937, 0.0, 0.0], [0.0, 5.937, 0.0], [0.0, 0.0, 8.396]], "positions": [[1.335825, 1.632675, -0.209905], [4.304325, 1.335825, 0.209905], [1.632675, 4.601175, -0.209905], [4.601175, 4.304325, 0.209905], [0.296843, 0.0, 2.099], [2.671657, 2.9685, 2.099], [1.335825, 1.632675, 4.407905], [4.304325, 1.335825, 3.988095], [1.632675, 4.601175, 4.407905], [4.601175, 4.304325, 3.988095], [-0.296843, 0.0, 6.297], [3.265343, 2.9685, 6.297], [0.0, 0.0, 0.0], [2.9685, 2.9685, 0.0], [0.0, 0.0, 4.198], [2.9685, 2.9685, 4.198], [2.9685, 0.0, 2.099], [0.0, 2.9685, 2.099], [2.9685, 0.0, 6.297], [0.0, 2.9685, 6.297]]}, "structure_after_relaxing_A": {"symbols": ["O", "O", "O", "O", "O", "O", "O", "O", "O", "O", "O", "O", "Zr", "Zr", "Zr", "Hf", "Ba", "Ba", "Ba", "Ba"], "cell": [[5.937, 0.0, 0.0], [0.0, 5.937, 0.0], [2e-06, 9e-06, 8.39617]], "positions": [[1.486114, 1.482919, 8.396995], [4.454041, 1.486109, 0.000347], [1.482961, 4.4509, 8.395823], [4.450888, 4.454089, -0.000825], [-0.000226, -0.000893, 2.100908], [2.968723, 2.969337, 2.108717], [1.489222, 1.490859, 4.197294], [4.446129, 1.48927, 4.197718], [1.490873, 4.447739, 4.198452], [4.44778, 4.44615, 4.198876], [5.937228, 0.000901, 6.295263], [2.968279, 2.967671, 6.287454], [-0.0, -0.0, -0.0], [2.9685, 2.9685, -0.0], [1e-06, 4e-06, 4.198085], [2.968501, 2.968504, 4.198085], [2.968516, 9e-06, 2.102624], [-2e-06, 2.968543, 2.102656], [2.968486, -0.0, 6.293546], [4e-06, 2.968466, 6.293514]]}}], "superlattice": {"thicknesses_A": {"BaZr₀.₇₅Hf₀.₂₅O₃": 23.1, "BiYO₃": 27.4}, "atoms_held": [1, 3, 6, 8, 11, 14, 17, 20, 23, 26, 29, 31, 34, 36, 39, 42, 45, 48, 51, 53, 56, 59, 63, 66, 70, 73, 76, 79, 82, 85, 89, 92, 95, 98, 102, 105, 108, 111, 115, 118], "structure_before_relaxing_A": {"symbols": ["O", "O", "O", "O", "O", "O", "O", "O", "O", "O", "O", "O", "O", "O", "O", "O", "O", "O", "O", "O", "O", "O", "O", "O", "O", "O", "O", "O", "O", "O", "O", "O", "O", "Zr", "Zr", "Zr", "Zr", "Zr", "Zr", "Zr", "Zr", "Hf", "Hf", "Hf", "Ba", "Ba", "Ba", "Ba", "Ba", "Ba", "Ba", "Ba", "Ba", "Ba", "Ba", "O", "O", "O", "O", "O", "O", "O", "O", "O", "O", "O", "O", "O", "O", "O", "O", "O", "O", "O", "O", "O", "O", "O", "O", "O", "O", "O", "O", "O", "O", "O", "O", "O", "O", "O", "O", "O", "O", "O", "Y", "Y", "Y", "Y", "Y", "Y", "Y", "Y", "Y", "Y", "Y", "Y", "Y", "Bi", "Bi", "Bi", "Bi", "Bi", "Bi", "Bi", "Bi", "Bi", "Bi", "Bi", "Bi", "Bi"], "cell": [[5.937, 0.0, 0.0], [0.0, 5.937, 0.0], [6e-06, 2.5e-05, 50.535818]], "positions": [[1.486112, 1.48291, 0.000825], [1.486114, 1.482919, 8.396995], [1.486116, 1.482928, 16.793165], [4.454043, 1.486118, 8.396517], [4.454045, 1.486127, 16.792687], [1.482964, 4.450916, 50.535471], [1.482961, 4.4509, 8.395823], [1.482963, 4.450909, 16.791993], [4.45089, 4.454098, 8.395345], [4.450892, 4.454107, 16.791515], [5.936774, 5.936107, 2.100908], [5.936776, 5.936116, 10.497078], [5.936778, 5.936125, 18.893248], [2.968723, 2.969337, 2.108717], [2.968725, 2.969346, 10.504887], [2.968727, 2.969355, 18.901057], [1.489222, 1.490859, 4.197294], [1.489224, 1.490868, 12.593464], [1.489226, 1.490877, 20.989634], [4.446129, 1.48927, 4.197718], [4.446131, 1.489279, 12.593888], [4.446133, 1.489288, 20.990058], [1.490873, 4.447739, 4.198452], [1.490875, 4.447748, 12.594622], [1.490877, 4.447757, 20.990792], [4.44778, 4.44615, 4.198876], [4.447782, 4.446159, 12.595046], [4.447784, 4.446168, 20.991216], [0.000228, 0.000901, 6.295263], [0.00023, 0.00091, 14.691433], [2.968279, 2.967671, 6.287454], [2.968281, 2.96768, 14.683624], [2.968283, 2.967689, 23.079794], [0.0, 0.0, -0.0], [2e-06, 9e-06, 8.39617], [4e-06, 1.8e-05, 16.79234], [2.968502, 2.968509, 8.39617], [2.968504, 2.968518, 16.79234], [1e-06, 4e-06, 4.198085], [3e-06, 1.3e-05, 12.594255], [5e-06, 2.2e-05, 20.990425], [2.968501, 2.968504, 4.198085], [2.968503, 2.968513, 12.594255], [2.968505, 2.968522, 20.990425], [2.968516, 9e-06, 2.102624], [2.968518, 1.8e-05, 10.498794], [2.96852, 2.7e-05, 18.894964], [5.936998, 2.968543, 2.102656], [5.937, 2.968552, 10.498826], [2e-06, 2.968561, 18.894996], [2.968486, 5.937, 6.293546], [2.968488, 9e-06, 14.689716], [4e-06, 2.968466, 6.293514], [6e-06, 2.968475, 14.689684], [8e-06, 2.968484, 23.085854], [1.01585, 1.912207, 24.622281], [1.01585, 1.912207, 33.067312], [1.01585, 1.912207, 41.512343], [3.984349, 1.056343, 25.779169], [3.98435, 1.056343, 34.2242], [3.984349, 1.056343, 42.669231], [3.984344, 1.056318, 0.578444], [1.952662, 4.880707, 24.622281], [1.952662, 4.880707, 33.067312], [1.952662, 4.880707, 41.512343], [4.921161, 4.024843, 25.779169], [4.921162, 4.024843, 34.2242], [4.921162, 4.024843, 42.669231], [4.921156, 4.024818, 0.578444], [0.879345, 0.269477, 27.311983], [0.879345, 0.269477, 35.757014], [0.879345, 0.269477, 44.202045], [2.089166, 3.237977, 27.311983], [2.089167, 3.237977, 35.757014], [2.089166, 3.237977, 44.202045], [1.01585, 1.912207, 30.001684], [1.01585, 1.912207, 38.446715], [1.01585, 1.912207, 46.891746], [3.98435, 1.056343, 28.844797], [3.984349, 1.056343, 37.289828], [3.984349, 1.056343, 45.734859], [1.952662, 4.880707, 30.001684], [1.952662, 4.880707, 38.446715], [1.952662, 4.880707, 46.891746], [4.921161, 4.024843, 28.844797], [4.921161, 4.024843, 37.289828], [4.921161, 4.024843, 45.734859], [5.057667, 5.667573, 23.089467], [5.057667, 5.667573, 31.534498], [5.057667, 5.667573, 39.979529], [5.057667, 5.667573, 48.42456], [3.847844, 2.699073, 31.534498], [3.847844, 2.699073, 39.979529], [3.847844, 2.699073, 48.42456], [6e-06, 2.5e-05, 25.200725], [6e-06, 2.5e-05, 33.645756], [6e-06, 2.5e-05, 42.090787], [2.968505, 2.968525, 25.200725], [2.968505, 2.968525, 33.645756], [2.968506, 2.968525, 42.090787], [2.9685, 2.9685, -0.0], [6e-06, 2.5e-05, 29.423241], [6e-06, 2.5e-05, 37.868272], [6e-06, 2.5e-05, 46.313303], [2.968505, 2.968525, 29.423241], [2.968506, 2.968525, 37.868272], [2.968505, 2.968525, 46.313303], [3.025001, 5.744976, 27.311983], [3.025001, 5.744976, 35.757014], [3.025001, 5.744976, 44.202045], [5.88051, 2.776476, 27.311983], [5.88051, 2.776476, 35.757014], [5.88051, 2.776476, 44.202045], [2.91201, 0.192074, 23.089467], [2.912009, 0.192074, 31.534498], [2.91201, 0.192074, 39.979529], [2.912009, 0.192074, 48.42456], [0.056502, 3.160574, 31.534498], [0.056502, 3.160574, 39.979529], [0.056502, 3.160574, 48.42456]]}, "structure_after_relaxing_A": {"symbols": ["O", "O", "O", "O", "O", "O", "O", "O", "O", "O", "O", "O", "O", "O", "O", "O", "O", "O", "O", "O", "O", "O", "O", "O", "O", "O", "O", "O", "O", "O", "O", "O", "O", "Zr", "Zr", "Zr", "Zr", "Zr", "Zr", "Zr", "Zr", "Hf", "Hf", "Hf", "Ba", "Ba", "Ba", "Ba", "Ba", "Ba", "Ba", "Ba", "Ba", "Ba", "Ba", "O", "O", "O", "O", "O", "O", "O", "O", "O", "O", "O", "O", "O", "O", "O", "O", "O", "O", "O", "O", "O", "O", "O", "O", "O", "O", "O", "O", "O", "O", "O", "O", "O", "O", "O", "O", "O", "O", "O", "Y", "Y", "Y", "Y", "Y", "Y", "Y", "Y", "Y", "Y", "Y", "Y", "Y", "Bi", "Bi", "Bi", "Bi", "Bi", "Bi", "Bi", "Bi", "Bi", "Bi", "Bi", "Bi", "Bi"], "cell": [[5.937, 0.0, 0.0], [0.0, 5.937, 0.0], [6e-06, 2.5e-05, 50.535818]], "positions": [[1.029479, 1.812955, -0.472144], [1.486114, 1.482919, 8.396995], [1.493691, 1.465373, 16.753962], [4.454043, 1.486118, 8.396517], [4.461693, 1.493693, 16.823961], [1.813594, 4.919558, 50.06682], [1.482961, 4.4509, 8.395823], [1.463237, 4.43232, 16.734371], [4.45089, 4.454098, 8.395345], [4.432867, 4.463354, 16.809171], [6.150409, 5.956416, 2.050395], [5.936776, 5.936116, 10.497078], [6.022282, 5.896952, 18.884702], [2.758382, 3.002284, 2.141744], [2.968725, 2.969346, 10.504887], [2.854949, 2.973493, 18.8871], [1.518812, 1.430427, 4.288989], [1.489224, 1.490868, 12.593464], [1.427401, 1.522932, 21.026345], [4.462012, 1.484218, 4.126875], [4.446131, 1.489279, 12.593888], [4.431357, 1.473482, 20.785505], [1.444908, 4.397247, 4.302495], [1.490875, 4.447748, 12.594622], [1.47409, 4.439349, 21.08084], [4.427542, 4.447956, 4.133229], [4.447782, 4.446159, 12.595046], [4.458903, 4.405806, 20.860876], [-0.056872, -0.000814, 6.288571], [0.00023, 0.00091, 14.691433], [3.017286, 2.961482, 6.293804], [2.968281, 2.96768, 14.683624], [3.203203, 2.646957, 23.037607], [-0.111421, 0.014828, -0.050253], [2e-06, 9e-06, 8.39617], [0.004765, -0.004059, 16.78431], [2.968502, 2.968509, 8.39617], [2.956016, 2.968453, 16.78476], [0.01077, -0.025088, 4.198742], [3e-06, 1.3e-05, 12.594255], [0.004288, 0.019765, 20.951945], [2.949211, 2.946241, 4.195841], [2.968503, 2.968513, 12.594255], [2.979701, 2.9913, 20.950856], [2.949823, -0.050753, 2.187785], [2.968518, 1.8e-05, 10.498794], [2.971312, 0.006062, 18.904876], [5.930959, 2.907817, 2.178819], [5.937, 2.968552, 10.498826], [5.932204, 2.970549, 18.872987], [2.972396, 5.926207, 6.308805], [2.968488, 9e-06, 14.689716], [-0.008975, 2.956777, 6.308432], [6e-06, 2.968475, 14.689684], [0.04337, 3.065775, 22.96949], [0.984218, 2.033834, 25.125774], [1.01585, 1.912207, 33.067312], [1.021022, 1.91155, 41.504007], [3.959828, 1.009076, 25.295308], [3.98435, 1.056343, 34.2242], [3.99057, 1.062747, 42.666732], [4.155249, 1.105995, 0.228101], [2.00956, 4.955773, 24.644193], [1.952662, 4.880707, 33.067312], [1.949492, 4.878732, 41.502161], [4.923472, 4.071566, 25.735775], [4.921162, 4.024843, 34.2242], [4.919986, 4.032925, 42.668297], [4.898176, 4.143109, 0.171445], [0.93504, 0.242668, 27.391525], [0.879345, 0.269477, 35.757014], [0.909077, 0.284626, 44.199925], [2.128292, 3.418022, 27.374945], [2.089167, 3.237977, 35.757014], [2.07675, 3.250779, 44.190908], [1.023959, 1.938907, 30.017767], [1.01585, 1.912207, 38.446715], [1.090977, 1.883625, 46.976645], [4.006336, 1.110188, 28.755574], [3.984349, 1.056343, 37.289828], [4.015668, 1.075602, 45.726514], [1.963559, 4.902854, 30.013156], [1.952662, 4.880707, 38.446715], [1.972583, 4.891299, 46.940861], [4.823351, 4.13752, 28.747213], [4.921161, 4.024843, 37.289828], [4.949632, 4.039046, 45.740738], [5.469577, 5.952019, 23.066654], [5.047765, 5.683164, 31.538814], [5.057667, 5.667573, 39.979529], [5.154512, 5.71851, 48.427988], [3.873581, 2.70918, 31.542972], [3.847844, 2.699073, 39.979529], [3.83218, 2.696852, 48.350268], [0.159579, 0.015726, 25.258845], [6e-06, 2.5e-05, 33.645756], [0.01178, 0.004997, 42.093737], [2.91956, 3.044522, 25.243366], [2.968505, 2.968525, 33.645756], [2.964025, 2.973666, 42.089877], [3.018405, 3.002854, -0.069784], [-0.010982, 0.021929, 29.428007], [6e-06, 2.5e-05, 37.868272], [0.045026, 0.016965, 46.317887], [3.011325, 2.987991, 29.452029], [2.968506, 2.968525, 37.868272], [2.957009, 2.985224, 46.294023], [3.057183, 5.701085, 27.294003], [3.025001, 5.744976, 35.757014], [3.054624, 5.76098, 44.210761], [5.962521, 2.81025, 27.204503], [5.88051, 2.776476, 35.757014], [5.869017, 2.788889, 44.201051], [3.267672, 0.351765, 23.254891], [2.903119, 0.200127, 31.547627], [2.91201, 0.192074, 39.979529], [2.918759, 0.22307, 48.482785], [0.082228, 3.172121, 31.546518], [0.056502, 3.160574, 39.979529], [0.026825, 3.158308, 48.504109]]}}, "run_times": ["r²SCAN relaxation of a strained layer in the DFT code, 4 runs (20 atoms): 50 to 85 s each on 16 vCPUs (AMD EPYC, Intel Xeon).", "r²SCAN bands and permittivity of a strained layer in the DFT code, 2 runs (20 atoms): 110 to 142 s each on 16 vCPUs (AMD EPYC, Intel Xeon).", "r²SCAN, HSE06, dielectric-dependent hybrid and spin–orbit levels of a strained layer in the DFT code, 2 runs (20 atoms): 126 to 202 s each on 16 vCPUs (AMD EPYC).", "r²SCAN relaxation of the superlattice (120 atoms): 288 s on 16 vCPUs (AMD EPYC)."]}